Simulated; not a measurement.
{"formula": "Na3Li2UO6", "space_group": "C2/m", "property": "band gap", "method": {"name": "HSE06, without phonons or spin–orbit coupling", "program": "dft", "known_error": "We have no test on such magnets, and in our tests on 44 magnetic insulators of 3d metals HSE06 missed the measured gap by 0.7 eV on average."}, "notes": ["The least direct gap is taken within one spin.", "Spin–orbit coupling, which is left out, may narrow this gap, as it does those of UO₃'s forms by 0.4 to 1.0 eV (Wei et al., 2025).", "Without it, HSE06's gaps for four of those are 0.3 to 1.3 eV wider than the measured ones.", "HSE06 with spin–orbit coupling isn't set up here for magnets.", "Coordinates of k are in the reciprocal axes of the conventional cell.", "The remaining notes are on the crystal's structure and ground state.", "Without a U, r²SCAN can turn an insulating oxide or halide with moments into a metal.", "r²SCAN can give a metal moments that are too large, or that the real one lacks, and can choose the wrong order."], "caution": "The crystal's structure or ground state is in some doubt; see the notes after the results.", "values": {"band_gap_eV": 0.37, "gap_type": "indirect", "valence_top_at": "zone-boundary point k = (0, 1, 0.5)", "conduction_bottom_at": "zone-boundary point k = (0, 1, 0)", "least_direct_gap_eV": 0.47, "least_direct_gap_at": "zone-boundary point k = (0, 1, 0.5)", "band_gap_with_spin_orbit_eV": null, "sizes_of_the_largest_moments_within_atomic_spheres_μB": {"O": 0.23}}, "structure": {"cell": {"a": 5.433, "b": 9.454, "c": 5.645, "beta": 108.17}, "sites": [["Na", "2a", 0, 0, 0], ["Na", "4g", 0, 0.3196, 0], ["Li", "4h", 0, 0.1673, 0.5], ["U", "2d", 0, 0.5, 0.5], ["O", "4i", 0.2593, 0, 0.7152], ["O", "8j", 0.2295, 0.3432, 0.7129]], "relaxed_in": "r²SCAN", "starting_structure": "a calculated one from the Alexandria database"}, "ground_state": {"method": "r²SCAN", "program": "dft", "energy_above_hull_meV_per_atom": 73, "band_gap_eV": 0.0, "band_gap_with_spin_orbit_eV": 0.0, "magnetic_order": "ferromagnetic", "kind_of_order_is_decided_in_this_method": false}, "notes_on_the_results": {"notes": ["Both edges belong to the minority spin.", "The remaining notes are on the crystal's structure and ground state.", "The magnetic order is undecided, since a rougher run with opposed spins, which are slight within the atomic spheres, ended near or below parallel spins and wasn't followed up.", "The ground state's Fermi level lies about 0.3 eV below a gap of about 2.1 eV, with 1 hole between them for every 12 atoms."]}, "run_times": {"this_property": ["HSE06 single point with band energies, 2 runs (12 atoms, 5×5×5 k-mesh, spin-polarised): 3.2 min (bands at 5 k-points) and 8.3 min (bands at 16 k-points) on 16 vCPUs (Intel Xeon).", "PBEsol+U single point (12 atoms, 3×3×3 k-mesh, spin-polarised): 9 s on 4 vCPUs (Intel Xeon).", "HSE06 single point (12 atoms, 5×5×5 k-mesh, spin-polarised): 2.0 min on 16 vCPUs (AMD EPYC).", "Together these used 3.6 vCPU-hours."]}}